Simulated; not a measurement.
{"formula": "CaAs2", "space_group": "P2_1/m", "property": "surface energy and work function", "of": {"face": "(1 0 -2)", "termination": "As, with Ca at 0.15 Å, As at 0.29 Å and As at 1.12 Å beneath it as cut"}, "method": {"name": "r²SCAN on a slab", "program": "dft", "known_error": "In our r²SCAN tests, work functions were 0.2 eV too low on average and up to 0.7 (37 faces of 16 crystals), and five elements' mean surface energies within 21% of measurement; compounds' are untested."}, "notes": ["The surface stress is rough: in our test on one face of a metal, it went from 0.8 to 1.9 N/m with the mesh and the thickness.", "The cut breaks 18.9 Ca–As (3.05 to 3.23 Å) bonds per nm², for the two new faces together.", "The slab is bare and stoichiometric. A learned potential (PET-OMat) chose its cut and starting positions, from which r²SCAN relaxed it. A reconstruction may have been missed, and no other thickness was tried."], "caution": "The crystal's structure or ground state is in some doubt; see the notes after the results.", "structure": {"cell": {"a": 4.428, "b": 3.755, "c": 8.433, "beta": 98.64}, "sites": [["Ca", "2e", 0.1166, 0.25, 0.2231], ["As", "2e", 0.4288, 0.25, 0.9008], ["As", "2e", 0.6765, 0.25, 0.4806]], "relaxed_in": "r²SCAN", "starting_structure": "a calculated one from the Alexandria database", "slab": {"atoms": 30, "thickness_A": 16.4, "surface_cell": {"a": 3.75, "b": 11.27, "gamma": 90.0}}}, "values": {"surface_energy_J_per_m2": 0.54, "work_function_eV": 3.55, "tensile_surface_stress_averaged_over_directions_N_per_m": 1.1, "outer_atoms_move_out_from_slab_middle_A": {"As": 0.13}}, "ground_state": {"method": "r²SCAN", "program": "dft", "energy_above_hull_meV_per_atom": 19, "magnetic_order": "none"}, "notes_on_the_results": {"notes": ["The remaining notes are on the crystal's structure and ground state.", "Learned potentials relaxed some other structures of this formula and put them higher, and DFT didn't calculate them, so one may still be lower.", "The ground state's bands, in r²SCAN, touch or overlap only slightly, and that functional can close a real gap."]}, "run_times": {"this_property": ["The learned potential PET-OMat, first guess at the structure, which DFT may not use (6 atoms): 10 s on 4 vCPUs (AMD EPYC).", "The learned potential PET-OMat, screening and relaxations of candidate slabs, 3 runs (at most 128 atoms): from 32 s (1 face) to 2.5 min (14 faces) on 16 vCPUs (AMD EPYC), summing to 3.9 min.", "r²SCAN relaxation in a fixed cell, 4 runs (cell with vacuum): from 20 s (12 atoms, 90 k-points, 6 steps) to 2.7 min (24 atoms, 49 k-points, 13 steps) on 16 vCPUs (AMD EPYC), summing to 5.1 min.", "r²SCAN single point, 8 runs: from 12 s (6 atoms, 1,575 k-points) to 73 s (24 atoms, 100 k-points, cell with vacuum) on 16 vCPUs (AMD EPYC), summing to 4.0 min.", "r²SCAN single point with band energies (24 atoms, 105 k-points, bands at 26 k-points, cell with vacuum): 46 s on 16 vCPUs (AMD EPYC).", "Together these used 3.7 vCPU-hours.", "These runs were for 4 cuts of its faces together."]}}